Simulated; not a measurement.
{"property": "energy of a planar fault", "host": "CdSe", "host_structure": "zinc-blende", "fault": "coherent twin boundary on (1 1 1)", "series": ["The coherent twin boundary on (1 1 1) in zinc-blende crystals", "Planar faults in zinc-blende CdSe"], "definition": "The energy is the excess over the perfect crystal, for each unit of the fault's area. The twin is a rotated one, which keeps the crystal's polarity. A negative energy means that the faulted crystal lies below the perfect one.", "method": "r²SCAN, with plane waves and PAW, in a periodic cell of 40 atoms with no vacuum, and two boundaries in its 71 Å. The stacking defines the structure, so none was searched for. The atoms and the cell relaxed along the normal, keeping the threefold symmetry. The plane waves faded out smoothly about a cutoff of 450 eV, with Gaussian smearing of 0.01 eV, and energies are taken to zero width. It was relaxed on 6×6×1 k-points, and its energy is on 11×11×1. The DFT code's search for lower electronic states ran on each final structure, and included magnetic ones. HSE06, PBEsol and LDA repeated it as single points on r²SCAN's structures, at 300, 300 and 300 eV. The structures were scaled by 0.992 for PBEsol and 0.980 for LDA, which brings the pure host to that functional's own volume. HSE06 took the coarser mesh, and its energies add r²SCAN's change from that to the finer one. TASK gave band edges alone. There is no spin–orbit coupling, and no vibration or temperature. Neighbours are listed out to 3.24 Å, or to 1.22 times the nearest one's distance if that is more.", "known_errors": "Against measured intrinsic, I2 and single Shockley faults in 20 semiconductors, the median error was 10% (6 mJ/m²) in r²SCAN, 11% in HSE06, 18% in PBEsol and 29% in LDA. r²SCAN missed by a factor of 1.7 to 4.6 in ZnO, where it was low, and in GaN, InN, BeO, ZnS and ZnSe, where it was high. Other stackings' energies weren't checked. Cells half as long again moved 14 faults' energies by 1.2 mJ/m² (0.5%) on average, and at most by 9 (2.5%).", "fault_energy_mJ_per_m2": {"r2SCAN": -0.6, "HSE06": -0.5, "PBEsol": 1.6, "LDA": 3.0}, "agreement": "A method is within 2 of zero, so the sign is unsure. They span 3.6, or 253% of their mean size.", "band_edges": {"about": "These are one-electron levels of the repeated cell, with no exciton. Each shift is from the perfect crystal's edge, aligned by the atoms' potentials midway between faults, and a narrowing over the gap means that the bands overlap. r²SCAN looked for the edges at the crystal's valleys and along lines of the plane's zone, and the other functionals took its best k-points, which are in the cell's first two reciprocal vectors. A share is a level's within 4 Å of a fault's middle, where 20% of the atoms lie. A level that the fault binds weakly or repels depends on the faults' spacing, and on the field that their steps of potential leave between them. A shift away from the gap comes from the repetition, and a lone fault has none. Against 12 measured falls of an exciton's energy at stacking faults, HSE06's narrowing had a median error of 23% (0.03 eV). It was within 15% for six of seven faults in 4H-SiC and 78% too large for the (4,1) fault, and 31 to 52% too small in GaN, ZnO and GaAs. Other boundaries' levels weren't checked. Cells half as long again moved five narrowings by 0.02 eV (14%) on average, and more than doubled 3C-SiC's, which is polar.", "HSE06": {"perfect_gap_eV": 1.486, "narrowing_eV": -0.006, "last_filled_level": {"shift_eV": 0.0, "share_near_a_fault": 0.21, "k_in_the_plane": [0.0, 0.0]}, "first_empty_level": {"shift_eV": 0.006, "share_near_a_fault": 0.19, "k_in_the_plane": [0.0, 0.0]}}, "r2SCAN": {"perfect_gap_eV": 1.046, "narrowing_eV": -0.005, "last_filled_level": {"shift_eV": 0.001, "share_near_a_fault": 0.21, "k_in_the_plane": [0.0, 0.0]}, "first_empty_level": {"shift_eV": 0.006, "share_near_a_fault": 0.19, "k_in_the_plane": [0.0, 0.0]}}, "TASK": {"perfect_gap_eV": 2.027, "narrowing_eV": -0.006, "last_filled_level": {"shift_eV": 0.002, "share_near_a_fault": 0.21, "k_in_the_plane": [0.0, 0.0]}, "first_empty_level": {"shift_eV": 0.008, "share_near_a_fault": 0.18, "k_in_the_plane": [0.0, 0.0]}}, "agreement_on_the_narrowing": "Every method is within 0.01 of zero."}, "rise_in_an_electron's_potential_energy_across_the_fault_towards_the_cation_face_eV": {"r2SCAN": 0.026, "HSE06": 0.028, "PBEsol": 0.023, "LDA": 0.02}, "at_the_fault_r2SCAN": {"energy_for_each_cell_of_the_plane_meV": -0.6, "area_of_that_cell_ang2": 16.29, "on_the_coarser_mesh_mJ_per_m2": -0.7, "expansion_along_the_normal_ang": 0.002, "before_relaxing_mJ_per_m2": -0.6, "layers_by_cubic_or_hexagonal_stacking": "ccccchccccccccchcccc", "nearest_inequivalent_atoms": [{"element": "Cd", "height_ang": -4.87, "stacking": "cubic", "neighbours_ang": "4 Se at 2.656", "bader_charge_e": 0.82}, {"element": "Se", "height_ang": -2.22, "stacking": "cubic", "neighbours_ang": "4 Cd at 2.657", "bader_charge_e": -0.82}, {"element": "Cd", "height_ang": -1.33, "stacking": "hexagonal", "neighbours_ang": "4 Se at 2.657", "bader_charge_e": 0.82}, {"element": "Se", "height_ang": 1.33, "stacking": "hexagonal", "neighbours_ang": "4 Cd at 2.655", "bader_charge_e": -0.82}, {"element": "Cd", "height_ang": 2.21, "stacking": "cubic", "neighbours_ang": "4 Se at 2.655", "bader_charge_e": 0.82}, {"element": "Se", "height_ang": 4.87, "stacking": "cubic", "neighbours_ang": "4 Cd at 2.656", "bader_charge_e": -0.82}]}, "perfect_crystal_r2SCAN": {"space_group": "F-43m (216)", "unstrained_cell_to_which_the_indices_refer": {"a_ang": 6.133, "b_ang": 6.133, "c_ang": 6.133, "alpha": 90.0, "beta": 90.0, "gamma": 90.0}, "bulk_modulus_at_fixed_shape_and_sites_GPa": 52, "unstrained_gap_eV": 1.05, "atoms": [{"element": "Se", "neighbours_ang": "4 Cd at 2.656", "bader_charge_e": -0.82}, {"element": "Cd", "neighbours_ang": "4 Se at 2.656", "bader_charge_e": 0.82}]}, "structure_r2SCAN": {"space_group": "P6_3mc (186)", "cell_ang": [[4.337, 0.0, 0.0], [2.168, 3.756, 0.0], [0.0, 0.0, 70.824]], "atoms_ang": ["Cd 0.000 0.000 -0.002", "Se 0.000 0.000 2.654", "Cd 4.337 2.504 3.539", "Se 4.337 2.504 6.195", "Cd 2.168 1.252 7.080", "Se 2.168 1.252 9.736", "Cd 0.000 0.000 10.621", "Se 0.000 0.000 13.277", "Cd 4.337 2.504 14.162", "Se 4.337 2.504 16.818", "Cd 2.168 1.252 17.706", "Se 2.168 1.252 20.363", "Cd 4.337 2.504 21.245", "Se 4.337 2.504 23.901", "Cd 0.000 0.000 24.786", "Se 0.000 0.000 27.442", "Cd 2.168 1.252 28.328", "Se 2.168 1.252 30.984", "Cd 4.337 2.504 31.869", "Se 4.337 2.504 34.525", "Cd 0.000 0.000 35.410", "Se 0.000 0.000 38.066", "Cd 2.168 1.252 38.951", "Se 2.168 1.252 41.607", "Cd 4.337 2.504 42.492", "Se 4.337 2.504 45.148", "Cd 0.000 0.000 46.033", "Se 0.000 0.000 48.689", "Cd 2.168 1.252 49.574", "Se 2.168 1.252 52.230", "Cd 4.337 2.504 53.118", "Se 4.337 2.504 55.775", "Cd 2.168 1.252 56.657", "Se 2.168 1.252 59.313", "Cd 0.000 0.000 60.199", "Se 0.000 0.000 62.854", "Cd 4.337 2.504 63.740", "Se 4.337 2.504 66.396", "Cd 2.168 1.252 67.281", "Se 2.168 1.252 69.937"]}, "run_times": ["r²SCAN relaxation of the perfect crystal, in the DFT code (2 atoms): 11 s on 8 vCPUs (AMD EPYC).", "r²SCAN relaxation of a fault, with single points of it and of the perfect crystal, in the DFT code (40 atoms): 795 s on 16 vCPUs (AMD EPYC).", "HSE06 single points on r²SCAN's structures, in the DFT code (40 atoms): 1,062 s on 16 vCPUs (AMD EPYC 9755).", "PBEsol search for the perfect crystal's volume, in the DFT code (2 atoms): 5 s on 8 vCPUs (AMD EPYC).", "PBEsol single points on r²SCAN's structures, in the DFT code (40 atoms): 552 s on 16 vCPUs (Intel Xeon).", "LDA search for the perfect crystal's volume, in the DFT code (2 atoms): 4 s on 8 vCPUs (AMD EPYC).", "LDA single points on r²SCAN's structures, in the DFT code (40 atoms): 442 s on 16 vCPUs (Intel Xeon).", "TASK single points on r²SCAN's structures, in the DFT code (40 atoms): 313 s on 16 vCPUs (AMD EPYC)."]}